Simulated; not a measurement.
{"series": "A free film of brookite (Pbca) TiO2 with (100) faces, 6 layers of cations thick, at its crystal's own lattice, with n × (HF taken up) on each face of the cell", "what_changes": "the number n", "about": "These values are gathered from the members' own records, and the series may have further members that aren't given here. A pair of members is compared in the methods that have both. The methods disagree on it if two put it in opposite orders, each by more than any stated margin, and it's otherwise too close to tell if one is within that margin. Signs are counted likewise. A percentage is null where the mean size is within the margin. Agreement between methods doesn't show that they're right.", "quantities": [{"quantity": "the mean surface energy of its two faces, against free HF at 0 K, in J/m²", "methods_and_checks": ["Single points, in VASP unless another code is named, on r²SCAN+rVV10 structures that the learned potential PET-MAD searched, at 0 K with static nuclei. One-shot HSE06 is HSE06's energy and levels on r²SCAN+rVV10's orbitals, without self-consistency. It hasn't been checked against measurements. A search with twice the effort, from another seed, found a lower form, by over 0.02 J/m², in 3 of 34 films with an ending or moved ions that keep their phase. The largest gain was 0.09 J/m², or 8% of their mean surface energy. The records give the forms so found, but a film with no such start may have missed as much."], "members": [{"member": "n = 1", "note": "It was cut through a plane of cations, which left at least one face grooved or stepped, with its outer plane only partly filled. Its layers here are equal groups of cations in order of their heights as cut, and one may span two planes. Its faces have since rearranged, and a cation has moved by 1.5 Å. It lies on another cut of the crystal than the one that breaks the fewest bonds, on which it ended higher or left its phase. Like films may lie on either cut, and a difference between them can be mainly due to that. The bare film that its change counts from lies on another cut of the crystal, so that change includes rearranging the film from one cut to the other. Its cut leaves two unlike faces.", "r²SCAN+rVV10": 0.259, "r²SCAN": 0.094, "PBEsol": 0.051, "LDA": 0.12, "one-shot HSE06": 0.024, "HSE06": 0.028}, {"member": "n = 3", "note": "It was cut through a plane of cations, which left at least one face grooved or stepped, with its outer plane only partly filled. Its layers here are equal groups of cations in order of their heights as cut, and one may span two planes. It lies on another cut of the crystal than the one that breaks the fewest bonds, on which it ended higher or left its phase. Like films may lie on either cut, and a difference between them can be mainly due to that. The bare film that its change counts from lies on another cut of the crystal, so that change includes rearranging the film from one cut to the other. Its cut leaves two unlike faces.", "r²SCAN+rVV10": -1.253, "r²SCAN": -1.306, "PBEsol": -1.205, "LDA": -1.496, "one-shot HSE06": -1.159, "HSE06": -1.165}], "agreement": {"margin": 0.02, "all methods": {"on_each_member's_sign": {"agree": 2, "disagree": 0}, "on_each_pair's_order": {"agree": 1, "disagree": 0}}, "r²SCAN against r²SCAN+rVV10": {"on_each_member's_sign": {"agree": 2, "disagree": 0}, "on_each_pair's_order": {"agree": 1, "disagree": 0}, "mean_difference": -0.109, "mean_absolute_difference_as_percent_of_the_mean_size": 14.4, "mean_absolute_difference_in_changes_between_members_as_percent_of_their_mean_size": 7.4}, "PBEsol against r²SCAN+rVV10": {"on_each_member's_sign": {"agree": 2, "disagree": 0}, "on_each_pair's_order": {"agree": 1, "disagree": 0}, "mean_difference": -0.08, "mean_absolute_difference_as_percent_of_the_mean_size": 16.9, "mean_absolute_difference_in_changes_between_members_as_percent_of_their_mean_size": 16.9}, "LDA against r²SCAN+rVV10": {"on_each_member's_sign": {"agree": 2, "disagree": 0}, "on_each_pair's_order": {"agree": 1, "disagree": 0}, "mean_difference": -0.191, "mean_absolute_difference_as_percent_of_the_mean_size": 25.3, "mean_absolute_difference_in_changes_between_members_as_percent_of_their_mean_size": 6.9}, "one-shot HSE06 against r²SCAN+rVV10": {"on_each_member's_sign": {"agree": 2, "disagree": 0}, "on_each_pair's_order": {"agree": 1, "disagree": 0}, "mean_difference": -0.0705, "mean_absolute_difference_as_percent_of_the_mean_size": 21.8, "mean_absolute_difference_in_changes_between_members_as_percent_of_their_mean_size": 21.8}, "HSE06 against r²SCAN+rVV10": {"on_each_member's_sign": {"agree": 2, "disagree": 0}, "on_each_pair's_order": {"agree": 1, "disagree": 0}, "mean_difference": -0.0715, "mean_absolute_difference_as_percent_of_the_mean_size": 21.1, "mean_absolute_difference_in_changes_between_members_as_percent_of_their_mean_size": 21.1}}}, {"quantity": "the film's energy over the compound's usual crystal, against free HF at 0 K, in meV per cation", "methods_and_checks": ["Single points, in VASP unless another code is named, on r²SCAN+rVV10 structures that the learned potential PET-MAD searched, at 0 K with static nuclei. One-shot HSE06 is HSE06's energy and levels on r²SCAN+rVV10's orbitals, without self-consistency. It hasn't been checked against measurements. A search with twice the effort, from another seed, found a lower form, by over 0.02 J/m², in 3 of 34 films with an ending or moved ions that keep their phase. The largest gain was 0.09 J/m², or 8% of their mean surface energy. The records give the forms so found, but a film with no such start may have missed as much."], "members": [{"member": "n = 1", "note": "It was cut through a plane of cations, which left at least one face grooved or stepped, with its outer plane only partly filled. Its layers here are equal groups of cations in order of their heights as cut, and one may span two planes. Its faces have since rearranged, and a cation has moved by 1.5 Å. It lies on another cut of the crystal than the one that breaks the fewest bonds, on which it ended higher or left its phase. Like films may lie on either cut, and a difference between them can be mainly due to that. The bare film that its change counts from lies on another cut of the crystal, so that change includes rearranging the film from one cut to the other. Its cut leaves two unlike faces.", "r²SCAN+rVV10": 59.2, "r²SCAN": -1.6, "PBEsol": -27.0, "LDA": 3.0, "one-shot HSE06": -35.8, "HSE06": -33.6}, {"member": "n = 3", "note": "It was cut through a plane of cations, which left at least one face grooved or stepped, with its outer plane only partly filled. Its layers here are equal groups of cations in order of their heights as cut, and one may span two planes. It lies on another cut of the crystal than the one that breaks the fewest bonds, on which it ended higher or left its phase. Like films may lie on either cut, and a difference between them can be mainly due to that. The bare film that its change counts from lies on another cut of the crystal, so that change includes rearranging the film from one cut to the other. Its cut leaves two unlike faces.", "r²SCAN+rVV10": -379.0, "r²SCAN": -407.5, "PBEsol": -391.2, "LDA": -465.6, "one-shot HSE06": -378.6, "HSE06": -379.5}], "agreement": {"margin": 3.0, "all methods": {"on_each_member's_sign": {"agree": 1, "disagree": 1}, "on_each_pair's_order": {"agree": 1, "disagree": 0}}, "r²SCAN against r²SCAN+rVV10": {"on_each_member's_sign": {"agree": 1, "disagree": 0, "too_close_to_tell": 1}, "on_each_pair's_order": {"agree": 1, "disagree": 0}, "mean_difference": -44.7, "mean_absolute_difference_as_percent_of_the_mean_size": 20.4, "mean_absolute_difference_in_changes_between_members_as_percent_of_their_mean_size": 7.4}, "PBEsol against r²SCAN+rVV10": {"on_each_member's_sign": {"agree": 1, "disagree": 1}, "on_each_pair's_order": {"agree": 1, "disagree": 0}, "mean_difference": -49.2, "mean_absolute_difference_as_percent_of_the_mean_size": 22.5, "mean_absolute_difference_in_changes_between_members_as_percent_of_their_mean_size": 16.9}, "LDA against r²SCAN+rVV10": {"on_each_member's_sign": {"agree": 1, "disagree": 0, "too_close_to_tell": 1}, "on_each_pair's_order": {"agree": 1, "disagree": 0}, "mean_difference": -71.4, "mean_absolute_difference_as_percent_of_the_mean_size": 32.6, "mean_absolute_difference_in_changes_between_members_as_percent_of_their_mean_size": 6.9}, "one-shot HSE06 against r²SCAN+rVV10": {"on_each_member's_sign": {"agree": 1, "disagree": 1}, "on_each_pair's_order": {"agree": 1, "disagree": 0}, "mean_difference": -47.3, "mean_absolute_difference_as_percent_of_the_mean_size": 21.8, "mean_absolute_difference_in_changes_between_members_as_percent_of_their_mean_size": 21.8}, "HSE06 against r²SCAN+rVV10": {"on_each_member's_sign": {"agree": 1, "disagree": 1}, "on_each_pair's_order": {"agree": 1, "disagree": 0}, "mean_difference": -46.7, "mean_absolute_difference_as_percent_of_the_mean_size": 21.3, "mean_absolute_difference_in_changes_between_members_as_percent_of_their_mean_size": 21.1}}}, {"quantity": "the film's gap, in eV", "methods_and_checks": ["Single points, in VASP unless another code is named, on r²SCAN+rVV10 structures that the learned potential PET-MAD searched, at 0 K with static nuclei. One-shot HSE06 is HSE06's energy and levels on r²SCAN+rVV10's orbitals, without self-consistency. The crystals' ionisation energies in HSE06, one-shot or self-consistent, against 9 from photoemission on oxides and GaN: 7% off on average (our mark is 10%), and 3 are too large in size; the changes between them are 71% off (mark 50%), and 24 of 27 go the right way. This missed our marks. A search with twice the effort, from another seed, found a lower form, by over 0.02 J/m², in 3 of 34 films with an ending or moved ions that keep their phase. The largest gain was 0.09 J/m², or 8% of their mean surface energy. The records give the forms so found, but a film with no such start may have missed as much. With hydrogen on the faces, the levels depend on which of several nearly tied arrangements is lowest. In 33 of our first 94 watered films with several forms, those within 0.1 eV of each other differed by over 0.5 eV in the vacuum's step, and by up to 1.9 eV, or 30% of an ionisation energy. One-shot gaps are wider than self-consistent ones by 10% in TiO2, 32% in CeO2, and within 5% of them in our other compounds that had both."], "members": [{"member": "n = 1", "note": "It was cut through a plane of cations, which left at least one face grooved or stepped, with its outer plane only partly filled. Its layers here are equal groups of cations in order of their heights as cut, and one may span two planes. Its faces have since rearranged, and a cation has moved by 1.5 Å. It lies on another cut of the crystal than the one that breaks the fewest bonds, on which it ended higher or left its phase. Like films may lie on either cut, and a difference between them can be mainly due to that. The bare film that its change counts from lies on another cut of the crystal, so that change includes rearranging the film from one cut to the other. Its cut leaves two unlike faces.", "r²SCAN+rVV10": 2.93, "one-shot HSE06": 4.47, "HSE06": 4.09}, {"member": "n = 3", "note": "It was cut through a plane of cations, which left at least one face grooved or stepped, with its outer plane only partly filled. Its layers here are equal groups of cations in order of their heights as cut, and one may span two planes. It lies on another cut of the crystal than the one that breaks the fewest bonds, on which it ended higher or left its phase. Like films may lie on either cut, and a difference between them can be mainly due to that. The bare film that its change counts from lies on another cut of the crystal, so that change includes rearranging the film from one cut to the other. Its cut leaves two unlike faces.", "r²SCAN+rVV10": 2.8, "one-shot HSE06": 4.35, "HSE06": 3.96}], "agreement": {"margin": 0.05, "all methods": {"on_each_member's_sign": {"agree": 2, "disagree": 0}, "on_each_pair's_order": {"agree": 1, "disagree": 0}}, "one-shot HSE06 against r²SCAN+rVV10": {"on_each_member's_sign": {"agree": 2, "disagree": 0}, "on_each_pair's_order": {"agree": 1, "disagree": 0}, "mean_difference": 1.54, "mean_absolute_difference_as_percent_of_the_mean_size": 53.9, "mean_absolute_difference_in_changes_between_members_as_percent_of_their_mean_size": 7.7}, "HSE06 against r²SCAN+rVV10": {"on_each_member's_sign": {"agree": 2, "disagree": 0}, "on_each_pair's_order": {"agree": 1, "disagree": 0}, "mean_difference": 1.16, "mean_absolute_difference_as_percent_of_the_mean_size": 40.5, "mean_absolute_difference_in_changes_between_members_as_percent_of_their_mean_size": 0.0}}}, {"quantity": "the crystal's ionisation energy through the film's faces, as their mean, in eV", "methods_and_checks": ["Single points, in VASP unless another code is named, on r²SCAN+rVV10 structures that the learned potential PET-MAD searched, at 0 K with static nuclei. One-shot HSE06 is HSE06's energy and levels on r²SCAN+rVV10's orbitals, without self-consistency. The crystals' ionisation energies in HSE06, one-shot or self-consistent, against 9 from photoemission on oxides and GaN: 7% off on average (our mark is 10%), and 3 are too large in size; the changes between them are 71% off (mark 50%), and 24 of 27 go the right way. This missed our marks. A search with twice the effort, from another seed, found a lower form, by over 0.02 J/m², in 3 of 34 films with an ending or moved ions that keep their phase. The largest gain was 0.09 J/m², or 8% of their mean surface energy. The records give the forms so found, but a film with no such start may have missed as much. With hydrogen on the faces, the levels depend on which of several nearly tied arrangements is lowest. In 33 of our first 94 watered films with several forms, those within 0.1 eV of each other differed by over 0.5 eV in the vacuum's step, and by up to 1.9 eV, or 30% of an ionisation energy. One-shot gaps are wider than self-consistent ones by 10% in TiO2, 32% in CeO2, and within 5% of them in our other compounds that had both."], "members": [{"member": "n = 1", "note": "It was cut through a plane of cations, which left at least one face grooved or stepped, with its outer plane only partly filled. Its layers here are equal groups of cations in order of their heights as cut, and one may span two planes. Its faces have since rearranged, and a cation has moved by 1.5 Å. It lies on another cut of the crystal than the one that breaks the fewest bonds, on which it ended higher or left its phase. Like films may lie on either cut, and a difference between them can be mainly due to that. The bare film that its change counts from lies on another cut of the crystal, so that change includes rearranging the film from one cut to the other. Its cut leaves two unlike faces.", "r²SCAN+rVV10": 8.5, "one-shot HSE06": 9.21, "HSE06": 9.31}, {"member": "n = 3", "note": "It was cut through a plane of cations, which left at least one face grooved or stepped, with its outer plane only partly filled. Its layers here are equal groups of cations in order of their heights as cut, and one may span two planes. It lies on another cut of the crystal than the one that breaks the fewest bonds, on which it ended higher or left its phase. Like films may lie on either cut, and a difference between them can be mainly due to that. The bare film that its change counts from lies on another cut of the crystal, so that change includes rearranging the film from one cut to the other. Its cut leaves two unlike faces.", "r²SCAN+rVV10": 8.18, "one-shot HSE06": 8.89, "HSE06": 9.0}], "agreement": {"margin": 0.05, "all methods": {"on_each_member's_sign": {"agree": 2, "disagree": 0}, "on_each_pair's_order": {"agree": 1, "disagree": 0}}, "one-shot HSE06 against r²SCAN+rVV10": {"on_each_member's_sign": {"agree": 2, "disagree": 0}, "on_each_pair's_order": {"agree": 1, "disagree": 0}, "mean_difference": 0.71, "mean_absolute_difference_as_percent_of_the_mean_size": 8.5, "mean_absolute_difference_in_changes_between_members_as_percent_of_their_mean_size": 0.0}, "HSE06 against r²SCAN+rVV10": {"on_each_member's_sign": {"agree": 2, "disagree": 0}, "on_each_pair's_order": {"agree": 1, "disagree": 0}, "mean_difference": 0.815, "mean_absolute_difference_as_percent_of_the_mean_size": 9.8, "mean_absolute_difference_in_changes_between_members_as_percent_of_their_mean_size": 3.1}}}, {"quantity": "the energy of the change from the bare film, against free HF at 0 K, in eV for each (HF taken up)", "methods_and_checks": ["Single points, in VASP unless another code is named, on r²SCAN+rVV10 structures that the learned potential PET-MAD searched, at 0 K with static nuclei. One-shot HSE06 is HSE06's energy and levels on r²SCAN+rVV10's orbitals, without self-consistency. It hasn't been checked against measurements. A search with twice the effort, from another seed, found a lower form, by over 0.02 J/m², in 3 of 34 films with an ending or moved ions that keep their phase. The largest gain was 0.09 J/m², or 8% of their mean surface energy. The records give the forms so found, but a film with no such start may have missed as much."], "members": [{"member": "n = 1", "note": "It was cut through a plane of cations, which left at least one face grooved or stepped, with its outer plane only partly filled. Its layers here are equal groups of cations in order of their heights as cut, and one may span two planes. Its faces have since rearranged, and a cation has moved by 1.5 Å. It lies on another cut of the crystal than the one that breaks the fewest bonds, on which it ended higher or left its phase. Like films may lie on either cut, and a difference between them can be mainly due to that. The bare film that its change counts from lies on another cut of the crystal, so that change includes rearranging the film from one cut to the other. Its cut leaves two unlike faces.", "r²SCAN+rVV10": -1.938, "r²SCAN": -1.843, "PBEsol": -1.666, "LDA": -1.897, "one-shot HSE06": -1.653, "HSE06": -1.662}, {"member": "n = 3", "note": "It was cut through a plane of cations, which left at least one face grooved or stepped, with its outer plane only partly filled. Its layers here are equal groups of cations in order of their heights as cut, and one may span two planes. It lies on another cut of the crystal than the one that breaks the fewest bonds, on which it ended higher or left its phase. Like films may lie on either cut, and a difference between them can be mainly due to that. The bare film that its change counts from lies on another cut of the crystal, so that change includes rearranging the film from one cut to the other. Its cut leaves two unlike faces.", "r²SCAN+rVV10": -1.522, "r²SCAN": -1.426, "PBEsol": -1.284, "LDA": -1.569, "one-shot HSE06": -1.237, "HSE06": -1.246}], "agreement": {"margin": 0.03, "all methods": {"on_each_member's_sign": {"agree": 2, "disagree": 0}, "on_each_pair's_order": {"agree": 1, "disagree": 0}}, "r²SCAN against r²SCAN+rVV10": {"on_each_member's_sign": {"agree": 2, "disagree": 0}, "on_each_pair's_order": {"agree": 1, "disagree": 0}, "mean_difference": 0.0955, "mean_absolute_difference_as_percent_of_the_mean_size": 5.5, "mean_absolute_difference_in_changes_between_members_as_percent_of_their_mean_size": 0.2}, "PBEsol against r²SCAN+rVV10": {"on_each_member's_sign": {"agree": 2, "disagree": 0}, "on_each_pair's_order": {"agree": 1, "disagree": 0}, "mean_difference": 0.255, "mean_absolute_difference_as_percent_of_the_mean_size": 14.7, "mean_absolute_difference_in_changes_between_members_as_percent_of_their_mean_size": 8.2}, "LDA against r²SCAN+rVV10": {"on_each_member's_sign": {"agree": 2, "disagree": 0}, "on_each_pair's_order": {"agree": 1, "disagree": 0}, "mean_difference": -0.003, "mean_absolute_difference_as_percent_of_the_mean_size": 2.5, "mean_absolute_difference_in_changes_between_members_as_percent_of_their_mean_size": 21.2}, "one-shot HSE06 against r²SCAN+rVV10": {"on_each_member's_sign": {"agree": 2, "disagree": 0}, "on_each_pair's_order": {"agree": 1, "disagree": 0}, "mean_difference": 0.285, "mean_absolute_difference_as_percent_of_the_mean_size": 16.5, "mean_absolute_difference_in_changes_between_members_as_percent_of_their_mean_size": 0.0}, "HSE06 against r²SCAN+rVV10": {"on_each_member's_sign": {"agree": 2, "disagree": 0}, "on_each_pair's_order": {"agree": 1, "disagree": 0}, "mean_difference": 0.276, "mean_absolute_difference_as_percent_of_the_mean_size": 16.0, "mean_absolute_difference_in_changes_between_members_as_percent_of_their_mean_size": 0.0}}}, {"quantity": "the mean surface stress, in N/m", "methods_and_checks": ["Single points, in VASP unless another code is named, on r²SCAN+rVV10 structures that the learned potential PET-MAD searched, at 0 K with static nuclei. One-shot HSE06 is HSE06's energy and levels on r²SCAN+rVV10's orbitals, without self-consistency. It hasn't been checked against measurements. A search with twice the effort, from another seed, found a lower form, by over 0.02 J/m², in 3 of 34 films with an ending or moved ions that keep their phase. The largest gain was 0.09 J/m², or 8% of their mean surface energy. The records give the forms so found, but a film with no such start may have missed as much."], "members": [{"member": "n = 1", "note": "It was cut through a plane of cations, which left at least one face grooved or stepped, with its outer plane only partly filled. Its layers here are equal groups of cations in order of their heights as cut, and one may span two planes. Its faces have since rearranged, and a cation has moved by 1.5 Å. It lies on another cut of the crystal than the one that breaks the fewest bonds, on which it ended higher or left its phase. Like films may lie on either cut, and a difference between them can be mainly due to that. The bare film that its change counts from lies on another cut of the crystal, so that change includes rearranging the film from one cut to the other. Its cut leaves two unlike faces.", "r²SCAN+rVV10": -0.86}, {"member": "n = 3", "note": "It was cut through a plane of cations, which left at least one face grooved or stepped, with its outer plane only partly filled. Its layers here are equal groups of cations in order of their heights as cut, and one may span two planes. It lies on another cut of the crystal than the one that breaks the fewest bonds, on which it ended higher or left its phase. Like films may lie on either cut, and a difference between them can be mainly due to that. The bare film that its change counts from lies on another cut of the crystal, so that change includes rearranging the film from one cut to the other. Its cut leaves two unlike faces.", "r²SCAN+rVV10": 0.13}]}]}